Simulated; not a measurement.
{"formula": "Ca2PdPtSn4", "space_group": "Amm2", "property": "plasma frequency and Fermi velocity", "method": {"name": "r²SCAN", "program": "The DFT code and BoltzTraP2 26.3.1", "known_error": "In our tests on 28 metals, its plasma frequencies missed the measured ones by 13% in the median and were mostly too high, most of all in the magnets Fe and FeSn, at 1.7 and 2.6 times the measured."}, "notes": ["BoltzTraP2 interpolated the bands from 490 irreducible k-points. The sums over the Fermi surface are at 300 K, without spin–orbit coupling. The plasma frequency is Drude's, unscreened. All electrons are taken to have one mean free path λ, which isn't calculated. Correlations that make electrons heavier are left out."], "values": {"plasma_frequency_eV": 4.64, "rms_fermi_velocity_1e5_m_per_s": 7.81, "resistivity_times_mean_free_path_1e-16_ohm_m2": 18.7, "lowest_plasma_frequency_eV": 4.47, "highest_plasma_frequency_eV": 4.9, "resistivity_times_mean_free_path_along_best_axis_1e-16_ohm_m2": 15.8, "resistivity_times_mean_free_path_along_worst_axis_1e-16_ohm_m2": 20.8}, "structure": {"cell": {"a": 7.504, "b": 4.409, "c": 11.216}, "sites": [["Ca", "2a", 0, 0, 0], ["Ca", "2b", 0.5, 0, 0.1389], ["Pd", "2a", 0, 0, 0.2728], ["Pt", "2b", 0.5, 0, 0.866], ["Sn", "4c", 0.2052, 0, 0.7106], ["Sn", "4c", 0.2944, 0, 0.4258]], "relaxed_in": "r²SCAN", "starting_structure": "a calculated one from the Open Quantum Materials Database"}, "ground_state": {"method": "r²SCAN", "program": "dft", "energy_above_hull_meV_per_atom": 5, "magnetic_order": "none"}, "notes_on_the_results": {"notes": ["The plasma frequency is 4.90 eV along a, 4.53 along c and 4.47 along b, with a root mean square of 4.64. On their own k-mesh, these sums have 0.31 states per eV and atom at the Fermi level.", "The resistivity times λ is 15.8 × 10⁻¹⁶ Ω m² along a, 20.3 along c and 20.8 along b, with a harmonic mean of 18.7."]}, "run_times": {"this_property": ["r²SCAN single point with band energies (8 atoms, 240 k-points, bands at 88 k-points): 37 s on 4 vCPUs (AMD EPYC).", "r²SCAN single point with band energies, 4 runs (8 atoms, 240 k-points): from 20 s (bands at 490 k-points) to 25 s (bands at 320 k-points) on 16 vCPUs (AMD EPYC), summing to 94 s.", "BoltzTraP2, band interpolation and Boltzmann transport, 3 runs (8 atoms, 5 bands): from 10 s (201 irreducible k-points) to 11 s (490 irreducible k-points) on 4 vCPUs (AMD EPYC), summing to 32 s.", "Together these used 30 vCPU-minutes."]}}